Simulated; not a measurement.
{"formula": "CuTaPS5", "space_group": "P-1", "property": "electric field gradients and quadrupole couplings", "method": {"name": "r²SCAN+rVV10", "program": "dft", "known_error": "In our tests on 74 crystals, 83 quadrupole couplings of various elements lay typically 10% from the measured ones, and within 25% four times in five, though small ones can be far off."}, "notes": ["The gradients are for atoms at rest. Vzz is the tensor's principal value of largest size. A coupling is the size of eQVzz/h, for the isotope's tabulated quadrupole moment Q (Stone, IAEA, INDC(NDS)-0833, 2021). A site's number counts its element's sites in the structure's order.", "Spin–orbit coupling is left out, which can move the gradients at and beside Ta. In our tests it moved some heavy elements' by next to nothing, and Bi's in Bi₂Se₃ by over half.", "The remaining notes are on the crystal's structure and ground state.", "r²SCAN+rVV10 puts Cu's and Ag's filled d levels too high, so such a compound's gap is typically 0.6 to 1.1 eV too narrow, and can close."], "values": {"sites": {"Cu1": {"Vzz_1e21_V_per_m2": -2.62, "asymmetry": 0.45, "Vzz_axis": "along a", "isotope": "63Cu", "quadrupole_coupling_size_MHz": 13.9, "highest_NQR_line_MHz": 7.19}, "Cu2": {"Vzz_1e21_V_per_m2": 2.33, "asymmetry": 0.28, "Vzz_axis": "at 80° to its shortest bond (to S)", "isotope": "63Cu", "quadrupole_coupling_size_MHz": 12.4, "highest_NQR_line_MHz": 6.29}, "Ta1": {"Vzz_1e21_V_per_m2": 24.2, "asymmetry": 0.08, "isotope": "181Ta", "quadrupole_coupling_size_MHz": 1852, "highest_NQR_line_MHz": 397}, "Ta2": {"Vzz_1e21_V_per_m2": 21.0, "asymmetry": 0.04, "isotope": "181Ta", "quadrupole_coupling_size_MHz": 1610, "highest_NQR_line_MHz": 345}, "P1": {"Vzz_1e21_V_per_m2": -3.15, "asymmetry": 0.2}, "P2": {"Vzz_1e21_V_per_m2": -2.74, "asymmetry": 0.31}, "S1": {"Vzz_1e21_V_per_m2": 16.3, "asymmetry": 0.29, "isotope": "33S", "quadrupole_coupling_size_MHz": 27.4, "highest_NQR_line_MHz": 13.9}, "S2": {"Vzz_1e21_V_per_m2": 9.92, "asymmetry": 0.19, "isotope": "33S", "quadrupole_coupling_size_MHz": 16.6, "highest_NQR_line_MHz": 8.37}, "S3": {"Vzz_1e21_V_per_m2": 18.4, "asymmetry": 0.45, "isotope": "33S", "quadrupole_coupling_size_MHz": 30.8, "highest_NQR_line_MHz": 15.9}, "S4": {"Vzz_1e21_V_per_m2": 14.0, "asymmetry": 0.14, "isotope": "33S", "quadrupole_coupling_size_MHz": 23.5, "highest_NQR_line_MHz": 11.8}, "S5": {"Vzz_1e21_V_per_m2": 14.2, "asymmetry": 0.07, "isotope": "33S", "quadrupole_coupling_size_MHz": 23.9, "highest_NQR_line_MHz": 11.9}, "S6": {"Vzz_1e21_V_per_m2": 14.3, "asymmetry": 0.07, "isotope": "33S", "quadrupole_coupling_size_MHz": 24.0, "highest_NQR_line_MHz": 12.0}, "S7": {"Vzz_1e21_V_per_m2": 13.9, "asymmetry": 0.16, "isotope": "33S", "quadrupole_coupling_size_MHz": 23.3, "highest_NQR_line_MHz": 11.7}, "S8": {"Vzz_1e21_V_per_m2": 17.0, "asymmetry": 0.57, "isotope": "33S", "quadrupole_coupling_size_MHz": 28.5, "highest_NQR_line_MHz": 15.0}, "S9": {"Vzz_1e21_V_per_m2": 15.8, "asymmetry": 0.36, "isotope": "33S", "quadrupole_coupling_size_MHz": 26.5, "highest_NQR_line_MHz": 13.5}, "S10": {"Vzz_1e21_V_per_m2": 9.82, "asymmetry": 0.16, "isotope": "33S", "quadrupole_coupling_size_MHz": 16.5, "highest_NQR_line_MHz": 8.27}}}, "structure": {"cell": {"a": 6.925, "b": 6.934, "c": 14.774, "alpha": 77.99, "beta": 89.87, "gamma": 76.86}, "sites": [["Cu", "2i", 0.038, 0.3345, 0.3678], ["Cu", "2i", 0.4472, 0.7364, 0.8531], ["Ta", "2i", 0.2022, 0.5003, 0.4999], ["Ta", "2i", 0.2971, 0.5014, 0.9998], ["P", "2i", 0.0627, 0.223, 0.1515], ["P", "2i", 0.4648, 0.6536, 0.6417], ["S", "2i", 0.0081, 0.4656, 0.8864], ["S", "2i", 0.0671, 0.2069, 0.5253], ["S", "2i", 0.0918, 0.0884, 0.2839], ["S", "2i", 0.1541, 0.8619, 0.9219], ["S", "2i", 0.2547, 0.5475, 0.3305], ["S", "2i", 0.2753, 0.4517, 0.6696], ["S", "2i", 0.3183, 0.1413, 0.0767], ["S", "2i", 0.4146, 0.8847, 0.7035], ["S", "2i", 0.4419, 0.7535, 0.5009], ["S", "2i", 0.4752, 0.6095, 0.111]], "relaxed_in": "r²SCAN+rVV10", "starting_structure": "a guess, made by putting other elements into another crystal's structure, and relaxing or resizing it with learned potentials"}, "ground_state": {"method": "r²SCAN+rVV10", "program": "dft", "energy_above_hull_meV_per_atom": 13, "magnetic_order": "none"}, "notes_on_the_results": {"notes": ["By Löwdin's projections, Cu1's d orbitals hold 9.69 electrons, and dxy + dx²−y² − (dxz + dyz)/2 − dz² is −0.07, with z along the axis of Vzz; Cu2's d orbitals hold 9.67 electrons, and dxy + dx²−y² − (dxz + dyz)/2 − dz² is +0.02, with z along the axis of Vzz. These counts move charge from anions to cations, so they compare only between sites with like neighbours, and to about 0.03 electron. A positive imbalance makes Vzz more positive, but uneven p orbitals, which aren't counted, often outweigh it."]}, "run_times": {"this_property": ["r²SCAN+rVV10 single point with electric field gradients (32 atoms, 60 k-points): 25 s on 16 vCPUs (AMD EPYC).", "r²SCAN+rVV10 single point (32 atoms, 60 k-points): 59 s on 16 vCPUs (AMD EPYC).", "Together these used 22 vCPU-minutes."]}}